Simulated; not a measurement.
{"formula": "Ba2CdB6O12", "space_group": "R-3", "property": "infrared spectrum", "method": {"name": "r²SCAN, from the harmonic vibrations at Γ and the Born charges", "program": "dft", "known_error": "In our tests of r²SCAN on 200 measured infrared and Raman lines of 41 crystals, half of the frequencies were within 1.6% and nine in ten within 7%, soft ones worst, but no intensity was compared with a measurement."}, "notes": ["By symmetry, the optical modes are 10Ag + 10Eg, seen in Raman spectra alone; and 10Au + 10Eu, seen in infrared spectra alone.", "Only a few kinds of bond are examined in naming a mode's motion, so it may also stretch others.", "The lines are at their harmonic, transverse frequencies. Stability away from Γ wasn't calculated. Intensities are areas, averaged over directions and for a mole of the formula as it's written. A relative one has the largest as 100, and is null where symmetry forbids the line. Brackets give the direction of the field that is absorbed. Only the main shares of the kinetic energy are given.", "The remaining notes are on the crystal's structure and ground state.", "The gap in r²SCAN is typically 20 to 30% too narrow, by our tests."], "caution": "Some of these results are doubtful; see the notes after them.", "values": {"infrared_active_lines": 20, "strongest_line_cm-1": 1406, "its_intensity_km_per_mol": 6939, "total_intensity_km_per_mol": 16746, "highest_polar_longitudinal_frequency_cm-1": 1520, "lines": [{"frequency_cm-1": 89, "symmetry": "Ag", "relative_intensity": null, "raman_active": true, "kinetic_energy": "Ba 97%"}, {"frequency_cm-1": 95, "symmetry": "Eu (⊥ c)", "relative_intensity": 0, "raman_active": false, "kinetic_energy": "Cd 48%, Ba 32%, O 16%"}, {"frequency_cm-1": 97, "symmetry": "Eg", "relative_intensity": null, "raman_active": true, "kinetic_energy": "Ba 83%"}, {"frequency_cm-1": 116, "symmetry": "Au (∥ c)", "relative_intensity": 2, "raman_active": false, "kinetic_energy": "O 46%, Ba 38%, B 15%"}, {"frequency_cm-1": 123, "symmetry": "Eu (⊥ c)", "relative_intensity": 2, "raman_active": false, "kinetic_energy": "O 75%"}, {"frequency_cm-1": 134, "symmetry": "Eg", "relative_intensity": null, "raman_active": true, "kinetic_energy": "O 78%, B 17%"}, {"frequency_cm-1": 142, "symmetry": "Ag", "relative_intensity": null, "raman_active": true, "kinetic_energy": "O 76%, B 24%", "motion": "shifts B₃O₆ groups"}, {"frequency_cm-1": 142, "symmetry": "Eg", "relative_intensity": null, "raman_active": true, "kinetic_energy": "O 74%"}, {"frequency_cm-1": 147, "symmetry": "Au (∥ c)", "relative_intensity": 0, "raman_active": false, "kinetic_energy": "Cd 67%, Ba 17%"}, {"frequency_cm-1": 164, "symmetry": "Eu (⊥ c)", "relative_intensity": 10, "raman_active": false, "kinetic_energy": "O 53%, Cd 26%"}, {"frequency_cm-1": 194, "symmetry": "Ag", "relative_intensity": null, "raman_active": true, "kinetic_energy": "O 85%", "motion": "turns B₃O₆ groups"}, {"frequency_cm-1": 219, "symmetry": "Eg", "relative_intensity": null, "raman_active": true, "kinetic_energy": "O 96%", "motion": "bends B₃O₆ groups"}, {"frequency_cm-1": 220, "symmetry": "Au (∥ c)", "relative_intensity": 0, "raman_active": false, "kinetic_energy": "O 83%", "motion": "turns B₃O₆ groups"}, {"frequency_cm-1": 229, "symmetry": "Eu (⊥ c)", "relative_intensity": 0, "raman_active": false, "kinetic_energy": "O 87%", "motion": "turns B₃O₆ groups"}, {"frequency_cm-1": 267, "symmetry": "Au (∥ c)", "relative_intensity": 5, "raman_active": false, "kinetic_energy": "O 85%", "motion": "bends B₃O₆ groups"}, {"frequency_cm-1": 323, "symmetry": "Ag", "relative_intensity": null, "raman_active": true, "kinetic_energy": "O 91%"}, {"frequency_cm-1": 404, "symmetry": "Eg", "relative_intensity": null, "raman_active": true, "kinetic_energy": "O 98%", "motion": "bends B₃O₆ groups"}, {"frequency_cm-1": 406, "symmetry": "Eu (⊥ c)", "relative_intensity": 5, "raman_active": false, "kinetic_energy": "O 97%", "motion": "bends B₃O₆ groups"}, {"frequency_cm-1": 485, "symmetry": "Eg", "relative_intensity": null, "raman_active": true, "kinetic_energy": "O 79%, B 21%", "motion": "bends B₃O₆ groups"}, {"frequency_cm-1": 490, "symmetry": "Eu (⊥ c)", "relative_intensity": 0, "raman_active": false, "kinetic_energy": "O 79%, B 21%", "motion": "bends B₃O₆ groups"}, {"frequency_cm-1": 602, "symmetry": "Ag", "relative_intensity": null, "raman_active": true, "kinetic_energy": "O 68%, B 32%", "motion": "bends B₃O₆ groups"}, {"frequency_cm-1": 604, "symmetry": "Au (∥ c)", "relative_intensity": 0, "raman_active": false, "kinetic_energy": "O 69%, B 31%", "motion": "bends B₃O₆ groups"}, {"frequency_cm-1": 640, "symmetry": "Ag", "relative_intensity": null, "raman_active": true, "kinetic_energy": "O 74%, B 26%", "motion": "bends B₃O₆ groups"}, {"frequency_cm-1": 647, "symmetry": "Au (∥ c)", "relative_intensity": 0, "raman_active": false, "kinetic_energy": "O 73%, B 27%", "motion": "bends B₃O₆ groups"}, {"frequency_cm-1": 683, "symmetry": "Eg", "relative_intensity": null, "raman_active": true, "kinetic_energy": "B 86%", "motion": "bends B₃O₆ groups"}, {"frequency_cm-1": 701, "symmetry": "Eu (⊥ c)", "relative_intensity": 0, "raman_active": false, "kinetic_energy": "B 84%, O 16%", "motion": "bends B₃O₆ groups"}, {"frequency_cm-1": 704, "symmetry": "Au (∥ c)", "relative_intensity": 12, "raman_active": false, "kinetic_energy": "B 72%, O 28%", "motion": "bends B₃O₆ groups"}, {"frequency_cm-1": 750, "symmetry": "Ag", "relative_intensity": null, "raman_active": true, "kinetic_energy": "B 69%, O 31%", "motion": "bends B₃O₆ groups"}, {"frequency_cm-1": 781, "symmetry": "Au (∥ c)", "relative_intensity": 0, "raman_active": false, "kinetic_energy": "O 100%", "motion": "stretches B–O symmetrically"}, {"frequency_cm-1": 782, "symmetry": "Ag", "relative_intensity": null, "raman_active": true, "kinetic_energy": "O 99%"}, {"frequency_cm-1": 965, "symmetry": "Eu (⊥ c)", "relative_intensity": 5, "raman_active": false, "kinetic_energy": "O 84%, B 16%", "motion": "stretches B–O"}, {"frequency_cm-1": 972, "symmetry": "Eg", "relative_intensity": null, "raman_active": true, "kinetic_energy": "O 87%", "motion": "stretches B–O"}, {"frequency_cm-1": 1117, "symmetry": "Au (∥ c)", "relative_intensity": 0, "raman_active": false, "kinetic_energy": "B 52%, O 48%", "motion": "stretches B–O antisymmetrically"}, {"frequency_cm-1": 1118, "symmetry": "Ag", "relative_intensity": null, "raman_active": true, "kinetic_energy": "B 52%, O 48%", "motion": "stretches B–O antisymmetrically"}, {"frequency_cm-1": 1238, "symmetry": "Eg", "relative_intensity": null, "raman_active": true, "kinetic_energy": "B 67%, O 33%", "motion": "stretches B–O"}, {"frequency_cm-1": 1243, "symmetry": "Eu (⊥ c)", "relative_intensity": 98, "raman_active": false, "kinetic_energy": "B 65%, O 35%", "motion": "stretches B–O"}, {"frequency_cm-1": 1405, "symmetry": "Eg", "relative_intensity": null, "raman_active": true, "kinetic_energy": "B 72%, O 28%", "motion": "stretches B–O"}, {"frequency_cm-1": 1406, "symmetry": "Eu (⊥ c)", "relative_intensity": 100, "raman_active": false, "kinetic_energy": "B 72%, O 28%", "motion": "stretches B–O"}, {"frequency_cm-1": 1507, "symmetry": "Au (∥ c)", "relative_intensity": 0, "raman_active": false, "kinetic_energy": "B 75%, O 25%", "motion": "stretches B–O"}, {"frequency_cm-1": 1535, "symmetry": "Ag", "relative_intensity": null, "raman_active": true, "kinetic_energy": "B 75%, O 25%", "motion": "stretches B–O"}]}, "structure": {"cell": {"a": 7.161, "c": 17.268}, "sites": [["Ba", "6c", 0, 0, 0.2092], ["Cd", "3a", 0, 0, 0], ["B", "18f", 0.0478, 0.2187, 0.5861], ["O", "18f", 0.0008, 0.2488, 0.9141], ["O", "18f", 0.0455, 0.211, 0.4119]], "relaxed_in": "r²SCAN", "starting_structure": "a calculated one from the Materials Project"}, "ground_state": {"method": "r²SCAN", "program": "dft", "energy_above_hull_meV_per_atom": 0, "magnetic_order": "none"}, "notes_on_the_results": {"notes": ["The second strongest line, at 1243 cm⁻¹, is 98% as strong as the strongest, so a small error could make them change places.", "The Born charges, as means over directions and each element's atoms, are 2.70 for Ba, 2.48 for Cd, 2.11 for B and −1.71 for O. A line's dipole needn't follow from the mean Born charges, since their principal values run from 0.81 to 3.20 for B and from −2.71 to −0.73 for O."]}, "run_times": {"this_property": ["r²SCAN DFPT Γ-point phonons, permittivity and Born charges with their ground state (21 atoms, 50 k-points, further k-points of its own for the field's response): 50 s on 16 vCPUs (Intel Xeon)."]}}